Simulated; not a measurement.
{"formula": "Nb3Al", "space_group": "Pm-3n", "property": "surface energy and work function", "of": {"face": "(1 1 1)", "termination": "half a plane of Al, with 3 Nb at 0.75 Å beneath it as cut"}, "method": {"name": "r²SCAN on a slab", "program": "dft", "known_error": "In our r²SCAN tests, work functions were 0.2 eV too low on average and up to 0.7 (37 faces of 16 crystals), and five elements' mean surface energies within 21% of measurement; compounds' are untested."}, "notes": ["The surface stress is rough: in our test on one face of a metal, it went from 0.8 to 1.9 N/m with the mesh and the thickness.", "The cut leaves half of one plane on each side, and a face that ends in a whole plane can have very different values.", "The cut breaks 32.2 Nb–Nb (2.59 to 3.17 Å) and 25.8 Nb–Al (2.90 Å) bonds per nm², for the two new faces together.", "The slab is bare and stoichiometric. A learned potential (PET-OMat) chose its cut and starting positions, from which r²SCAN relaxed it. A reconstruction may have been missed, and no other thickness was tried."], "structure": {"cell": {"a": 5.184}, "sites": [["Nb", "6c", 0.25, 0, 0.5], ["Al", "2a", 0, 0, 0]], "relaxed_in": "r²SCAN", "starting_structure": "a calculated one from the Materials Project", "slab": {"atoms": 64, "thickness_A": 12.0, "surface_cell": {"a": 7.33, "b": 12.7, "gamma": 90.0}}}, "values": {"surface_energy_J_per_m2": 2.16, "work_function_eV": 3.85, "tensile_surface_stress_averaged_over_directions_N_per_m": 1.1, "outer_atoms_move_out_from_slab_middle_A": {"Al": -0.27}}, "ground_state": {"method": "r²SCAN", "program": "dft", "energy_above_hull_meV_per_atom": 37, "magnetic_order": "none"}, "notes_on_the_results": {"notes": ["Another cut of this face gives 2.18 J/m², as the mean of its two sides."]}, "run_times": {"this_property": ["The learned potential PET-OMat, first guess at the structure, which DFT may not use (8 atoms): 9 s on 4 vCPUs (AMD EPYC).", "The learned potential PET-OMat, screening and relaxations of candidate slabs, 4 runs (at most 112 atoms): from 45 s (1 face) to 2.3 min (8 faces) on 16 vCPUs (AMD EPYC), summing to 4.7 min.", "r²SCAN relaxation in a fixed cell, 7 runs (cell with vacuum): from 67 s (32 atoms, 25 k-points, 4 steps) to 12 min (64 atoms, 15 k-points, 7 steps) on 16 vCPUs, summing to 40 min.", "r²SCAN single point, 11 runs: from 11 s (16 atoms, 832 k-points) to 4.5 min (64 atoms, 40 k-points, cell with vacuum) on 16 vCPUs, summing to 14 min.", "r²SCAN single point, 3 runs (8 atoms): from 15 s (1,573 k-points) to 42 s (1,584 k-points) on 4 vCPUs (AMD EPYC), summing to 97 s.", "Together these used 16 vCPU-hours.", "These runs were for 7 cuts of its faces together."]}}